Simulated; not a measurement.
{"formula": "Mn3Pt12Sn", "space_group": "P4/mmm", "property": "relaxed structure and formation energy", "method": {"name": "r²SCAN", "program": "our DFT code", "known_error": "On magnetic metals in our tests, it missed measured formation enthalpies by 0.08 eV per atom and volumes by 2% on average. Its competing phases and elements may have used any of our builds. Put on one zero, their energies agreed within 0.13 meV per atom in nine of ten, but about one magnetic run in fifty ended in another state."}, "notes": ["A learned potential took the relaxation's first steps, and DFT finished it. No distortion of lower symmetry was looked for, except any that an order of spins or orbitals brings, so the crystal may be unstable against one.", "The values with spin–orbit coupling rest on a further run, with no atom moved and the spins started along c. All the others leave it out. In our tests on six compounds, our DFT code and VASP differed by 0.01 eV per atom on average in the coupling's effect on the formation energy.", "The hull is built from a list of measured and predicted phases of these elements, in the same method. Most of those were relaxed by a learned potential and then loosely by DFT, which in a few left the potential's cell as it was.", "In our tests the cohesive energies of 22 transition metals missed by 0.4 eV per atom on average, and a compound carries its elements' errors in proportion.", "The states at the Fermi level are averaged over about 0.1 eV.", "A label such as Mn1 counts that element's sites, in the structure's order.", "The formation energy is relative to antiferromagnetic δ-Mn (lower in r²SCAN than its usual form), fcc Pt and grey Sn.", "Our list of phases has no other structure of this formula, so none was compared.", "r²SCAN puts grey tin, the reference for Sn, about 0.1 eV per atom too far below white tin, the metal (against the real difference in Mehl et al., arXiv:2010.07168). So a metal's formation energy can be about 0.1 eV too high for each Sn atom, as our fit to measured intermetallics also finds, with a wide scatter. That changes its energy above the hull only where elemental Sn is a competing phase.", "r²SCAN can give a metal moments that are too large, or that the real one lacks, and can choose the wrong order."], "values": {"formation_energy_eV_per_atom": -0.478, "energy_above_hull_meV_per_atom": 6, "cohesive_energy_eV_per_atom": 5.55, "band_gap_eV": 0.0, "states_at_fermi_level_per_eV_per_atom": 0.7, "unenhanced_sommerfeld_coefficient_mJ_per_K2_per_mol_of_atoms": 1.64, "density_g_per_cm3": 17.81, "volume_Å3_per_atom": 15.29, "magnetic_order": "ferromagnetic", "kind_of_order_is_decided_in_this_method": true, "net_moment_μB_per_formula_unit": 14.09, "formation_energy_with_spin_orbit_eV_per_atom": -0.45, "band_gap_with_spin_orbit_eV": 0.0, "states_at_fermi_level_with_spin_orbit_per_eV_per_atom": 0.7, "dimensions_of_bonding": 3, "is_polar": false, "nearest_neighbours_Å": {"Mn–Pt": 2.76, "Pt–Pt": 2.76, "Pt–Sn": 2.79}, "neighbours": {"Mn1 and Mn2": "12 Pt at 2.76 to 2.79 Å [cuboctahedron]", "Pt1 and Pt3": "8 Pt at 2.76 to 2.77 Å and 4 Mn at 2.79 Å [cuboctahedron]", "Pt2": "4 Sn at 2.79 Å and 8 Pt at 2.86 Å [cuboctahedron]", "Pt4": "4 Mn at 2.76 Å and 8 Pt (2 at 2.76, 2 at 2.77 and 4 at 2.79 Å) [cuboctahedron]", "Pt5": "8 Pt (2 at 2.76, 4 at 2.79 and 2 at 2.86 Å), 2 Mn at 2.77 Å and 2 Sn at 2.86 Å [cuboctahedron]", "Sn": "12 Pt (4 at 2.79 and 8 at 2.86 Å) [cuboctahedron]"}, "shortest_distances_of_other_pairs_Å": {"Mn–Mn": 3.86, "Sn–Sn": 3.94}, "lowest_mixture_of_other_formulas": [{"formula": "MnPt3", "space_group": "Pm-3m", "share_of_atoms": 0.75, "formation_energy_eV_per_atom": -0.515, "structure_is_from": "the Materials Project"}, {"formula": "Pt3Sn", "space_group": "Pm-3m", "share_of_atoms": 0.25, "formation_energy_eV_per_atom": -0.393, "structure_is_from": "the Materials Project"}], "energy_above_that_mixture_meV_per_atom": 6}, "structure": {"cell": {"a": 3.943, "c": 15.742}, "sites": [["Mn", "1a", 0, 0, 0], ["Mn", "2g", 0, 0, 0.2454], ["Pt", "1c", 0.5, 0.5, 0], ["Pt", "1d", 0.5, 0.5, 0.5], ["Pt", "2h", 0.5, 0.5, 0.2462], ["Pt", "4i", 0, 0.5, 0.1228], ["Pt", "4i", 0, 0.5, 0.3688], ["Sn", "1b", 0, 0, 0.5]], "relaxed_in": "r²SCAN", "before_relaxation": {"source": "a calculated one from the Alexandria database", "space_group": "P4/mmm", "cell": {"a": 3.966, "c": 15.836}, "sites": [["Mn", "1a", 0, 0, 0], ["Mn", "2g", 0, 0, 0.2453], ["Pt", "1c", 0.5, 0.5, 0], ["Pt", "1d", 0.5, 0.5, 0.5], ["Pt", "2h", 0.5, 0.5, 0.2456], ["Pt", "4i", 0, 0.5, 0.1226], ["Pt", "4i", 0, 0.5, 0.3676], ["Sn", "1b", 0, 0, 0.5]]}}, "notes_on_the_results": {"notes": ["The relaxed crystal is itself among the listed phases, one from Alexandria."]}, "run_times": {"relaxation_and_ground_state": ["The learned potential PET-OMat, first guess at the structure, which DFT may not use (16 atoms): 8 s on 4 vCPUs (AMD EPYC).", "Our DFT code, r²SCAN single point, 3 runs (16 atoms, spin-polarised): from 8 s (32 k-points) to 21 s (196 k-points, light settings) on 4 vCPUs (AMD EPYC), summing to 47 s.", "Our DFT code, r²SCAN single point, 17 runs (spin-polarised): from 13 s (16 atoms, 200 k-points, light settings) to 1.8 min (64 atoms, 64 k-points, light settings) on 16 vCPUs (AMD EPYC), summing to 10 min.", "Our DFT code, r²SCAN relaxation (16 atoms, 196 k-points, spin-polarised, 5 steps): 20 s on 16 vCPUs (AMD EPYC).", "Our DFT code, r²SCAN single point with band energies (16 atoms, 1,152 k-points, bands at 111 k-points, spin-polarised): 41 s on 16 vCPUs (AMD EPYC).", "Our DFT code, r²SCAN single point with density of states (16 atoms, 98 k-points, 784-point k-mesh for the density of states, spin-polarised): 25 s on 16 vCPUs (AMD EPYC).", "Our DFT code, r²SCAN+SOC single point with density of states (16 atoms, 98 k-points, 784-point k-mesh for the density of states): 94 s on 16 vCPUs (AMD EPYC).", "Together these used 3.6 vCPU-hours."]}}